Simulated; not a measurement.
{"formula": "Ba3Pt2", "space_group": "P-3m1", "property": "Bader charges", "method": {"name": "r²SCAN, with Bader's analysis of the density", "program": "our DFT code", "known_error": "In our tests on over 100 crystals, our DFT code's and VASP's mean charges of an element differed by 0.01 e in the median, and by about 0.3 e at most, in perchlorates, where our DFT code's match a calculation with all the electrons."}, "notes": ["A Bader charge is not an oxidation state: in a salt it's usually smaller, and in an alloy it also counts how the atoms share the space.", "Our own script averages the atoms' charges, and gives any maximum of the density on a bond between two like atoms of a non-metal or metalloid to those atoms.", "Electrons between the atoms, as in an electride, count as an atom's unless the density has a maximum there.", "The values leave out spin–orbit coupling."], "structure": {"cell": {"a": 5.29, "c": 6.952}, "sites": [["Ba", "1a", 0, 0, 0], ["Ba", "2d", "1/3", "2/3", 0.3295], ["Pt", "2d", "1/3", "2/3", 0.8085]], "relaxed_in": "r²SCAN", "starting_structure": "a calculated one from the Open Quantum Materials Database"}, "values": {"mean_charges_e": {"Ba": 1.12, "Pt": -1.68}, "mean_basin_volumes_Å3": {"Ba": 29.5, "Pt": 39.9}}, "ground_state": {"method": "r²SCAN", "program": "our DFT code", "energy_above_hull_meV_per_atom": 42, "magnetic_order": "none"}, "notes_on_the_results": {"notes": ["The remaining notes are on the crystal's structure and ground state.", "Another structure of this formula, one built by analogy with a form of Sr₃Pt₂, in space group R-3, lies 22 meV per atom below the crystal."]}, "run_times": {"this_property": ["Our DFT code, r²SCAN single point with Bader charges (5 atoms, 700 k-points): 27 s on 4 vCPUs (Intel Xeon)."]}}